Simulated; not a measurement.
{"material": "amorphous Zr₀.₈Dy₀.₂O₁.₉ on InGaAs₂", "family": "amorphous insulators on silicon, germanium and other cubic channels", "design": {"channel": "InGaAs2", "host": "Zr", "guest": "Dy", "share": 0.2, "nitrogen": 0}, "what": "one periodic stack of amorphous Zr₀.₈Dy₀.₂O₁.₉ and InGaAs₂(001), with two interfaces", "formula": "Dy10Ga24In24Zr40As40O107", "method": "A stack is periodic, with two abrupt interfaces on InGaAs₂(001), and has no native oxide, interlayer or hydrogen. No fixed charge is added. Both of the channel's faces end in Ga and In. The insulator has just enough extra anions to take the electrons of the faces' cut bonds. The channel is an unstrained, ordered cell of eight atoms, and not a random alloy. The insulator was melted and quenched between the faces by the learned potential PET-MAD, with every mass set to 25 u, under restraints that keep the channel whole, its back bonds free of anions, the anions apart and the film unpolarised. Then r²SCAN relaxed it for up to about eight steps at one k-point, with the channel's inner planes held, and lined up the two sides by the potentials at their atoms. The insulator's edges are medians over 3 cells of the glass alone, which PET-MAD quenched and r²SCAN relaxed. They are from PBE0 with 1/ε∞ of exact exchange, in one snapshot of PET-MAD's zero-point and 300 K vibrations. The channel's edges are HSE06's at r²SCAN's lattice, with the valence edge raised as spin–orbit coupling raises r²SCAN's. The code is our DFT code, but for the channel's lattice and spin–orbit shift and the glass's ε∞, which are VASP's. VASP is version 6.6.1, in our patched build r9 for the channel, and its unpatched build for the permittivity. Stacks and cells of the glass are tested by their structures, with limits of our own, and those that fail are left out of the means. A stack fails if no chain of bonds leads through its insulator, if it holds a molecule of N₂, or if it partly crystallised. A cell of the glass fails for either of the last two reasons, and also counts as partly crystallised if neighbouring cations' bond-order vectors q₆ overlap by over 0.5 on average. One with a bond between two anions is also run in r²SCAN on 2×2×2 k-points, and fails unless it has a gap of at least 0.5 eV there. Any that fail several tests are counted under only one. The method's own check against measurements was made without these tests.", "check_against_measurements": {"summary": "This method failed its check, against internal photoemission from one group on 12 channels and photoemission from seven groups on silicon. Between channels, a change in the insulator's conduction edge over the channel's valence edge was 0.68 eV off (root mean square), where 0.5 was allowed and predicting no change gives 0.70. A change of insulator was 0.69 eV off for electrons, against 0.64, and 0.87 for holes, against 0.92. Without silica, both were about twice as far off as predicting no change. Against internal photoemission, the conduction edges of insulators other than silica lay 0.5 eV too low on silicon, on average, and 0.5 eV too high on germanium. Barriers for holes were 0.7 eV too high on average, and Al₂O₃'s and HfO₂'s on silicon 0.9 to 2.3 eV too high. Nine of the alloy channels weren't compared, SiGe among them. The channel's gap, which the barrier for electrons subtracts, is unchecked, as are the density, the permittivity and the bonds.", "properties": {}}, "known_limit": "Where our DFT code holds a lanthanide's 4f shell in the core, it uses pslibrary's PAW files with an added f projector. That projector was set by agreement with VASP, so a repeat in VASP isn't wholly independent.", "caveats": ["The potential feels no long-range field, and it sets where the ions near the interface end up, and so the interface's dipole. Melting eight pairs again in r²SCAN moved their mean barriers by up to 0.7 eV, and the standard errors leave that out.", "A stack has a gap if r²SCAN gives it over 0.3 eV at its one k-point. The others are averaged in, and the mean is unsound if they are the majority.", "The learned potential treated Dy as Y. DFT has Dy with its 4f shell in the core, so the edges leave out any 4f levels.", "By our own rule, a cell is partly crystallised if its cations' strongest Bragg peak is over half a perfect crystal's. Glassy ones have 0.15 to 0.4 of it, and some lie between.", "The hybrid's gaps of these glasses can miss those of real films by about 2 eV either way. Silica's is 9.9 eV against a measured 8.9 (Afanas'ev and Stesmans, 2000)."], "this_stack": {"electron_barrier_ev": 1.817, "hole_barrier_ev": 2.87, "r2scan_gap_at_one_k_point_ev": 1.382}, "mean_of_all_stacks": {"electron_barrier_ev": 2.265, "hole_barrier_ev": 2.423, "percent_with_a_gap": 100.0}, "stacks_in_the_mean": "10 of 10", "partly_crystallised": false, "strongest_bragg_peak_of_the_cations": 0.206, "mean_atom_of_the_channel_faces": {"bonds_to_insulator_anions": 2.188, "bonds_to_insulator_cations": 0.0, "bonds_along_the_face": 0.0, "share_with_under_four_bonds": 0.0}, "largest_force_left_ev_angstrom": 0.063, "quench_ps": 13.8, "structure_from_learned_potential": {"lattice_angstrom": [[11.782, 0.0, 0.0], [0.0, 11.782, 0.0], [0.0, 0.0, 33.59]], "sites_fractional": [["Ga", 0.053, 0.012, 0.4422], ["In", 0.2357, 0.2564, 0.4338], ["Ga", 0.9742, 0.4925, 0.4418], ["In", 0.267, 0.7648, 0.4327], ["Ga", 0.4668, 0.9825, 0.4343], ["In", 0.8227, 0.2497, 0.4598], ["Ga", 0.5056, 0.5365, 0.4412], ["In", 0.736, 0.7345, 0.4415], ["As", 0.1023, 0.3849, 0.3937], ["As", 0.3839, 0.1358, 0.394], ["As", 0.1191, 0.8748, 0.3914], ["As", 0.3865, 0.6279, 0.3907], ["As", 0.6193, 0.3709, 0.4078], ["As", 0.8983, 0.119, 0.4019], ["As", 0.6124, 0.8745, 0.3963], ["As", 0.8809, 0.6291, 0.3955], ["Ga", 0.9977, 0.247, 0.3517], ["In", 0.2535, 0.0052, 0.3496], ["Ga", 0.9961, 0.7497, 0.3505], ["In", 0.2476, 0.4989, 0.3498], ["Ga", 0.5088, 0.2638, 0.3545], ["In", 0.7524, 0.0031, 0.3538], ["Ga", 0.5054, 0.7535, 0.3491], ["In", 0.7414, 0.4925, 0.3553], ["As", 0.1151, 0.125, 0.3069], ["As", 0.385, 0.375, 0.3069], ["As", 0.1151, 0.625, 0.3069], ["As", 0.385, 0.875, 0.3069], ["As", 0.6151, 0.125, 0.3069], ["As", 0.885, 0.375, 0.3069], ["As", 0.6151, 0.625, 0.3069], ["As", 0.885, 0.875, 0.3069], ["Ga", 0.0, 0.0, 0.2631], ["In", 0.25, 0.25, 0.2631], ["Ga", 0.0, 0.5, 0.2631], ["In", 0.25, 0.75, 0.2631], ["Ga", 0.5, 0.0, 0.2631], ["In", 0.75, 0.25, 0.2631], ["Ga", 0.5, 0.5, 0.2631], ["In", 0.75, 0.75, 0.2631], ["As", 0.1151, 0.375, 0.2192], ["As", 0.385, 0.125, 0.2192], ["As", 0.1151, 0.875, 0.2192], ["As", 0.385, 0.625, 0.2192], ["As", 0.6151, 0.375, 0.2192], ["As", 0.885, 0.125, 0.2192], ["As", 0.6151, 0.875, 0.2192], ["As", 0.885, 0.625, 0.2192], ["Ga", 0.0, 0.25, 0.1754], ["In", 0.25, 0.0, 0.1754], ["Ga", 0.0, 0.75, 0.1754], ["In", 0.25, 0.5, 0.1754], ["Ga", 0.5, 0.25, 0.1754], ["In", 0.75, 0.0, 0.1754], ["Ga", 0.5, 0.75, 0.1754], ["In", 0.75, 0.5, 0.1754], ["As", 0.1151, 0.125, 0.1315], ["As", 0.385, 0.375, 0.1315], ["As", 0.1151, 0.625, 0.1315], ["As", 0.385, 0.875, 0.1315], ["As", 0.6151, 0.125, 0.1315], ["As", 0.885, 0.375, 0.1315], ["As", 0.6151, 0.625, 0.1315], ["As", 0.885, 0.875, 0.1315], ["Ga", 0.9959, 0.0048, 0.0891], ["In", 0.252, 0.2526, 0.0862], ["Ga", 0.9991, 0.5087, 0.084], ["In", 0.2463, 0.7539, 0.0867], ["Ga", 0.5034, 0.999, 0.086], ["In", 0.7447, 0.2581, 0.0863], ["Ga", 0.5042, 0.4962, 0.0894], ["In", 0.751, 0.7512, 0.0864], ["As", 0.1291, 0.3901, 0.0396], ["As", 0.3946, 0.1326, 0.0419], ["As", 0.1119, 0.8909, 0.0449], ["As", 0.3854, 0.6184, 0.0473], ["As", 0.6089, 0.3796, 0.0428], ["As", 0.8834, 0.1267, 0.043], ["As", 0.6246, 0.8796, 0.0412], ["As", 0.8863, 0.6403, 0.0362], ["Ga", 0.0187, 0.2451, 0.0052], ["In", 0.238, 0.0278, 0.0021], ["Ga", 0.9997, 0.788, 0.9942], ["In", 0.2999, 0.4797, 0.9929], ["Ga", 0.5009, 0.241, 0.9877], ["In", 0.77, 0.9971, 0.9912], ["Ga", 0.5051, 0.735, 0.0049], ["In", 0.7179, 0.5333, 0.0006], ["O", 0.0373, 0.1047, 0.8906], ["O", 0.7912, 0.9521, 0.5527], ["O", 0.4833, 0.1619, 0.8762], ["Dy", 0.265, 0.7543, 0.9378], ["Zr", 0.1099, 0.2314, 0.9209], ["O", 0.7679, 0.6749, 0.6081], ["O", 0.4052, 0.5547, 0.4868], ["Zr", 0.3553, 0.0471, 0.9075], ["Zr", 0.2325, 0.4352, 0.6047], ["O", 0.9587, 0.2098, 0.5035], ["O", 0.6107, 0.5292, 0.6679], ["Zr", 0.7731, 0.7741, 0.5476], ["Zr", 0.736, 0.4752, 0.6998], ["O", 0.2208, 0.5272, 0.5552], ["Zr", 0.1088, 0.7463, 0.8301], ["O", 0.3144, 0.4253, 0.8059], ["O", 0.5384, 0.0431, 0.4763], ["O", 0.8181, 0.1125, 0.9358], ["O", 0.3288, 0.4283, 0.6631], ["O", 0.8636, 0.4814, 0.6555], ["O", 0.8572, 0.4169, 0.4627], ["O", 0.6967, 0.2448, 0.8844], ["Zr", 0.7949, 0.3398, 0.6133], ["Zr", 0.617, 0.1104, 0.9176], ["Dy", 0.4162, 0.1002, 0.7577], ["O", 0.3085, 0.4894, 0.736], ["O", 0.1408, 0.1704, 0.9769], ["Zr", 0.6176, 0.5911, 0.6043], ["Zr", 0.3858, 0.7659, 0.6051], ["Dy", 0.2523, 0.9239, 0.5166], ["O", 0.1768, 0.7411, 0.703], ["O", 0.7472, 0.5155, 0.8099], ["O", 0.4825, 0.5748, 0.8019], ["O", 0.2617, 0.8726, 0.6354], ["O", 0.1264, 0.3367, 0.7432], ["Dy", 0.0326, 0.7456, 0.5063], ["O", 0.0674, 0.921, 0.4868], ["O", 0.5284, 0.7143, 0.6375], ["O", 0.0358, 0.1163, 0.5648], ["O", 0.3896, 0.3474, 0.5921], ["O", 0.0454, 0.006, 0.6367], ["O", 0.9601, 0.2913, 0.9552], ["O", 0.6203, 0.4957, 0.8702], ["O", 0.6469, 0.2211, 0.9627], ["O", 0.6507, 0.9596, 0.9454], ["Zr", 0.5124, 0.8166, 0.6865], ["O", 0.1713, 0.2888, 0.5775], ["O", 0.2572, 0.1925, 0.8884], ["Zr", 0.8768, 0.6001, 0.7853], ["O", 0.789, 0.1957, 0.5833], ["Dy", 0.5781, 0.8052, 0.921], ["O", 0.5342, 0.3282, 0.8142], ["O", 0.4351, 0.2916, 0.7304], ["O", 0.2215, 0.716, 0.4916], ["Zr", 0.2756, 0.6016, 0.6866], ["Zr", 0.6215, 0.6394, 0.8342], ["O", 0.7165, 0.4374, 0.9487], ["Zr", 0.1005, 0.8571, 0.6188], ["Zr", 0.9217, 0.9869, 0.9105], ["O", 0.0748, 0.4892, 0.626], ["Zr", 0.3568, 0.0333, 0.6584], ["O", 0.8737, 0.1231, 0.7431], ["O", 0.1326, 0.8443, 0.562], ["O", 0.8685, 0.4528, 0.5783], ["Zr", 0.1267, 0.2121, 0.5197], ["Zr", 0.1542, 0.4981, 0.7703], ["O", 0.2437, 0.7336, 0.8717], ["O", 0.8265, 0.9319, 0.7962], ["O", 0.6582, 0.6418, 0.5441], ["O", 0.983, 0.4523, 0.7913], ["O", 0.9921, 0.8606, 0.8708], ["O", 0.2922, 0.1356, 0.7064], ["Zr", 0.9275, 0.5889, 0.6054], ["O", 0.1472, 0.1263, 0.4636], ["O", 0.6991, 0.3115, 0.6737], ["O", 0.9113, 0.8971, 0.9646], ["O", 0.6115, 0.8457, 0.5248], ["Dy", 0.5095, 0.5003, 0.9266], ["O", 0.8637, 0.3894, 0.8766], ["O", 0.9388, 0.7075, 0.5612], ["Dy", 0.5124, 0.3488, 0.6466], ["O", 0.4337, 0.8043, 0.9632], ["O", 0.6354, 0.4131, 0.7448], ["Zr", 0.7073, 0.3654, 0.8399], ["Zr", 0.3682, 0.183, 0.5793], ["O", 0.6083, 0.0678, 0.761], ["O", 0.256, 0.9615, 0.9456], ["O", 0.153, 0.5526, 0.8325], ["Zr", 0.0094, 0.7024, 0.7062], ["Dy", 0.278, 0.8318, 0.7479], ["Zr", 0.6603, 0.9041, 0.7748], ["O", 0.4723, 0.9275, 0.8877], ["O", 0.1055, 0.5331, 0.7058], ["O", 0.857, 0.6085, 0.7253], ["O", 0.4498, 0.1686, 0.6399], ["Dy", 0.1645, 0.0966, 0.8315], ["O", 0.0588, 0.6569, 0.7696], ["O", 0.1085, 0.726, 0.965], ["O", 0.8378, 0.7627, 0.4927], ["Zr", 0.6171, 0.0253, 0.5246], ["O", 0.4053, 0.9421, 0.7115], ["Zr", 0.7981, 0.3019, 0.9307], ["Zr", 0.8697, 0.1068, 0.5444], ["Zr", 0.3902, 0.2828, 0.8491], ["Zr", 0.9684, 0.2643, 0.7724], ["O", 0.9678, 0.8602, 0.7212], ["Zr", 0.2333, 0.5308, 0.4986], ["O", 0.0634, 0.1126, 0.7773], ["O", 0.7436, 0.1347, 0.5029], ["O", 0.0064, 0.7224, 0.645], ["O", 0.4688, 0.6843, 0.8705], ["O", 0.267, 0.1109, 0.5339], ["O", 0.7884, 0.9555, 0.8778], ["Zr", 0.0849, 0.1655, 0.6197], ["O", 0.9466, 0.6706, 0.8368], ["O", 0.5069, 0.1043, 0.5596], ["O", 0.8928, 0.351, 0.7221], ["O", 0.396, 0.7093, 0.7106], ["O", 0.4306, 0.3709, 0.9684], ["O", 0.3546, 0.8987, 0.4601], ["O", 0.3411, 0.5822, 0.9454], ["O", 0.2874, 0.6323, 0.6285], ["Zr", 0.3386, 0.5727, 0.8432], ["O", 0.4625, 0.1159, 0.9504], ["O", 0.2695, 0.9663, 0.8611], ["O", 0.7518, 0.7294, 0.7984], ["O", 0.0551, 0.2771, 0.8299], ["O", 0.1127, 0.3897, 0.9015], ["O", 0.8014, 0.2797, 0.7962], ["O", 0.2117, 0.3496, 0.4907], ["O", 0.1534, 0.2922, 0.6616], ["O", 0.2881, 0.7244, 0.8008], ["O", 0.5908, 0.6539, 0.4651], ["Zr", 0.8346, 0.8151, 0.8472], ["Zr", 0.5095, 0.6989, 0.5199], ["O", 0.3178, 0.184, 0.8068], ["Zr", 0.3853, 0.8498, 0.8393], ["O", 0.6351, 0.4168, 0.6023], ["O", 0.9485, 0.269, 0.6383], ["O", 0.0983, 0.8872, 0.7945], ["O", 0.5533, 0.8296, 0.8123], ["O", 0.389, 0.8208, 0.5487], ["Zr", 0.9605, 0.9797, 0.7621], ["Dy", 0.7175, 0.2234, 0.7389], ["O", 0.4711, 0.9145, 0.6377], ["O", 0.3606, 0.9476, 0.7902], ["O", 0.4657, 0.627, 0.5733], ["O", 0.5979, 0.644, 0.9694], ["Zr", 0.0211, 0.4253, 0.8545], ["O", 0.7086, 0.7322, 0.8773], ["O", 0.3885, 0.4402, 0.8783], ["Zr", 0.4703, 0.4284, 0.7684], ["Zr", 0.0104, 0.3924, 0.6769], ["Zr", 0.27, 0.3089, 0.7072], ["O", 0.0672, 0.5637, 0.479], ["O", 0.2519, 0.1013, 0.6165], ["O", 0.645, 0.8393, 0.7217]]}, "structure_after_r2scan": {"lattice_angstrom": [[11.782, 0.0, 0.0], [0.0, 11.782, 0.0], [0.0, 0.0, 33.59]], "sites_fractional": [["Ga", 0.0525, 0.9988, 0.4424], ["In", 0.2334, 0.2453, 0.4339], ["Ga", 0.9722, 0.481, 0.4408], ["In", 0.2636, 0.7536, 0.4326], ["Ga", 0.4613, 0.9729, 0.4348], ["In", 0.8243, 0.2344, 0.4612], ["Ga", 0.5038, 0.5253, 0.4404], ["In", 0.7321, 0.7255, 0.4421], ["As", 0.1026, 0.3768, 0.3936], ["As", 0.3851, 0.1307, 0.3946], ["As", 0.1183, 0.8667, 0.391], ["As", 0.3869, 0.6219, 0.3904], ["As", 0.6183, 0.3636, 0.4078], ["As", 0.8985, 0.1111, 0.4015], ["As", 0.61, 0.8678, 0.3969], ["As", 0.8802, 0.6243, 0.3958], ["Ga", 0.9949, 0.2429, 0.3516], ["In", 0.2515, 0.0025, 0.3502], ["Ga", 0.9936, 0.7459, 0.3502], ["In", 0.2451, 0.4956, 0.35], ["Ga", 0.5082, 0.2613, 0.3541], ["In", 0.7496, 0.9998, 0.3544], ["Ga", 0.5026, 0.7505, 0.3491], ["In", 0.7393, 0.4894, 0.3555], ["As", 0.1151, 0.125, 0.3069], ["As", 0.385, 0.375, 0.3069], ["As", 0.1151, 0.625, 0.3069], ["As", 0.385, 0.875, 0.3069], ["As", 0.6151, 0.125, 0.3069], ["As", 0.885, 0.375, 0.3069], ["As", 0.6151, 0.625, 0.3069], ["As", 0.885, 0.875, 0.3069], ["Ga", 0.0, 0.0, 0.2631], ["In", 0.25, 0.25, 0.2631], ["Ga", 0.0, 0.5, 0.2631], ["In", 0.25, 0.75, 0.2631], ["Ga", 0.5, 0.0, 0.2631], ["In", 0.75, 0.25, 0.2631], ["Ga", 0.5, 0.5, 0.2631], ["In", 0.75, 0.75, 0.2631], ["As", 0.1151, 0.375, 0.2192], ["As", 0.385, 0.125, 0.2192], ["As", 0.1151, 0.875, 0.2192], ["As", 0.385, 0.625, 0.2192], ["As", 0.6151, 0.375, 0.2192], ["As", 0.885, 0.125, 0.2192], ["As", 0.6151, 0.875, 0.2192], ["As", 0.885, 0.625, 0.2192], ["Ga", 0.0, 0.25, 0.1754], ["In", 0.25, 0.0, 0.1754], ["Ga", 0.0, 0.75, 0.1754], ["In", 0.25, 0.5, 0.1754], ["Ga", 0.5, 0.25, 0.1754], ["In", 0.75, 0.0, 0.1754], ["Ga", 0.5, 0.75, 0.1754], ["In", 0.75, 0.5, 0.1754], ["As", 0.1151, 0.125, 0.1315], ["As", 0.385, 0.375, 0.1315], ["As", 0.1151, 0.625, 0.1315], ["As", 0.385, 0.875, 0.1315], ["As", 0.6151, 0.125, 0.1315], ["As", 0.885, 0.375, 0.1315], ["As", 0.6151, 0.625, 0.1315], ["As", 0.885, 0.875, 0.1315], ["Ga", 0.9976, 0.0022, 0.0888], ["In", 0.2528, 0.2511, 0.0861], ["Ga", 0.9996, 0.506, 0.0842], ["In", 0.248, 0.7509, 0.0869], ["Ga", 0.505, 0.9963, 0.0863], ["In", 0.7467, 0.2554, 0.0862], ["Ga", 0.5052, 0.4942, 0.0892], ["In", 0.7525, 0.749, 0.0861], ["As", 0.1274, 0.3854, 0.0386], ["As", 0.3953, 0.1273, 0.042], ["As", 0.1118, 0.8839, 0.0446], ["As", 0.3825, 0.6116, 0.0467], ["As", 0.6072, 0.3737, 0.0425], ["As", 0.8813, 0.1191, 0.0424], ["As", 0.6217, 0.8741, 0.0405], ["As", 0.8861, 0.6337, 0.036], ["Ga", 0.0173, 0.2363, 0.0058], ["In", 0.2404, 0.0185, 0.0024], ["Ga", 0.0006, 0.7776, 0.9944], ["In", 0.2987, 0.4705, 0.9921], ["Ga", 0.5, 0.2319, 0.9875], ["In", 0.7686, 0.9866, 0.9905], ["Ga", 0.5035, 0.7262, 0.0046], ["In", 0.7172, 0.5255, 0.9999], ["O", 0.0374, 0.0862, 0.8916], ["O", 0.7897, 0.9288, 0.5536], ["O", 0.481, 0.1382, 0.8745], ["Dy", 0.2637, 0.7417, 0.937], ["Zr", 0.1084, 0.2139, 0.9222], ["O", 0.765, 0.6469, 0.6085], ["O", 0.4021, 0.5404, 0.486], ["Zr", 0.3544, 0.0286, 0.9068], ["Zr", 0.2326, 0.4173, 0.6038], ["O", 0.9555, 0.1921, 0.5044], ["O", 0.6056, 0.503, 0.6684], ["Zr", 0.7699, 0.7518, 0.5483], ["Zr", 0.7323, 0.4497, 0.7001], ["O", 0.2161, 0.5101, 0.5547], ["Zr", 0.1053, 0.7241, 0.8293], ["O", 0.3117, 0.402, 0.8066], ["O", 0.5336, 0.0271, 0.4778], ["O", 0.8156, 0.095, 0.9346], ["O", 0.3214, 0.4012, 0.6638], ["O", 0.8594, 0.4552, 0.6554], ["O", 0.8563, 0.4024, 0.4611], ["O", 0.6917, 0.2284, 0.885], ["Zr", 0.7884, 0.3132, 0.6136], ["Zr", 0.6131, 0.0974, 0.918], ["Dy", 0.4125, 0.0749, 0.7581], ["O", 0.3035, 0.4645, 0.7365], ["O", 0.1407, 0.1598, 0.9783], ["Zr", 0.6132, 0.5659, 0.6047], ["Zr", 0.382, 0.74, 0.6056], ["Dy", 0.2493, 0.904, 0.517], ["O", 0.1714, 0.7142, 0.7027], ["O", 0.7435, 0.4937, 0.81], ["O", 0.481, 0.5506, 0.8015], ["O", 0.2544, 0.8453, 0.6343], ["O", 0.1232, 0.3108, 0.7451], ["Dy", 0.0297, 0.7296, 0.5068], ["O", 0.0667, 0.9067, 0.487], ["O", 0.5262, 0.6901, 0.6376], ["O", 0.034, 0.0951, 0.5644], ["O", 0.3875, 0.3256, 0.5933], ["O", 0.0413, 0.9813, 0.6364], ["O", 0.958, 0.2751, 0.9549], ["O", 0.6171, 0.4726, 0.87], ["O", 0.6468, 0.2082, 0.9632], ["O", 0.6474, 0.9459, 0.9448], ["Zr", 0.5066, 0.7901, 0.6876], ["O", 0.1709, 0.2673, 0.5781], ["O", 0.2555, 0.1754, 0.8881], ["Zr", 0.8727, 0.5776, 0.7855], ["O", 0.7825, 0.1709, 0.583], ["Dy", 0.5804, 0.7895, 0.921], ["O", 0.5309, 0.3052, 0.814], ["O", 0.4316, 0.2683, 0.7294], ["O", 0.2189, 0.7029, 0.4912], ["Zr", 0.2694, 0.5743, 0.6873], ["Zr", 0.6186, 0.6174, 0.8344], ["O", 0.7199, 0.4264, 0.9486], ["Zr", 0.0934, 0.831, 0.6183], ["Zr", 0.9186, 0.9693, 0.9102], ["O", 0.0719, 0.4614, 0.6258], ["Zr", 0.351, 0.0074, 0.6585], ["O", 0.8703, 0.0981, 0.7422], ["O", 0.1249, 0.8212, 0.5612], ["O", 0.8631, 0.4253, 0.5784], ["Zr", 0.1244, 0.195, 0.5199], ["Zr", 0.149, 0.4731, 0.771], ["O", 0.2419, 0.716, 0.8706], ["O", 0.8246, 0.9081, 0.7959], ["O", 0.6538, 0.621, 0.5446], ["O", 0.9778, 0.4292, 0.7915], ["O", 0.9912, 0.8423, 0.8687], ["O", 0.2876, 0.1084, 0.7075], ["Zr", 0.9233, 0.5616, 0.605], ["O", 0.1434, 0.1158, 0.463], ["O", 0.6944, 0.286, 0.6741], ["O", 0.9101, 0.8843, 0.9641], ["O", 0.6088, 0.8251, 0.5246], ["Dy", 0.506, 0.49, 0.9259], ["O", 0.8595, 0.368, 0.8763], ["O", 0.9348, 0.6805, 0.561], ["Dy", 0.5065, 0.3237, 0.6484], ["O", 0.4322, 0.7917, 0.9622], ["O", 0.6315, 0.3893, 0.7449], ["Zr", 0.702, 0.3442, 0.8398], ["Zr", 0.3627, 0.1609, 0.5796], ["O", 0.6046, 0.0432, 0.7607], ["O", 0.2537, 0.9501, 0.9457], ["O", 0.1497, 0.5307, 0.8325], ["Zr", 0.0036, 0.6771, 0.706], ["Dy", 0.2695, 0.8075, 0.7486], ["Zr", 0.6559, 0.8797, 0.776], ["O", 0.4659, 0.9027, 0.8876], ["O", 0.1002, 0.5055, 0.7057], ["O", 0.8518, 0.5823, 0.7254], ["O", 0.4434, 0.1434, 0.6409], ["Dy", 0.1592, 0.0817, 0.8335], ["O", 0.0536, 0.6313, 0.7692], ["O", 0.1069, 0.7155, 0.9639], ["O", 0.8354, 0.7452, 0.4935], ["Zr", 0.6135, 0.0043, 0.5253], ["O", 0.3992, 0.9158, 0.7116], ["Zr", 0.7957, 0.2877, 0.9313], ["Zr", 0.8677, 0.0832, 0.5444], ["Zr", 0.3862, 0.2617, 0.8491], ["Zr", 0.9626, 0.2417, 0.7734], ["O", 0.963, 0.8347, 0.7205], ["Zr", 0.2298, 0.5155, 0.4981], ["O", 0.0545, 0.0882, 0.7799], ["O", 0.7439, 0.1096, 0.5025], ["O", 0.0014, 0.6956, 0.6449], ["O", 0.467, 0.6571, 0.8712], ["O", 0.263, 0.0913, 0.5335], ["O", 0.785, 0.931, 0.8778], ["Zr", 0.0811, 0.1409, 0.6198], ["O", 0.9437, 0.6483, 0.8368], ["O", 0.5007, 0.0813, 0.5604], ["O", 0.8892, 0.3253, 0.722], ["O", 0.3898, 0.6832, 0.7102], ["O", 0.4303, 0.3618, 0.9676], ["O", 0.3484, 0.889, 0.4599], ["O", 0.3372, 0.5694, 0.9432], ["O", 0.2847, 0.6031, 0.6288], ["Zr", 0.3364, 0.5502, 0.8432], ["O", 0.4587, 0.1072, 0.9494], ["O", 0.2671, 0.949, 0.8605], ["O", 0.7486, 0.7074, 0.7983], ["O", 0.0516, 0.2577, 0.8303], ["O", 0.1094, 0.371, 0.9016], ["O", 0.7964, 0.2553, 0.7958], ["O", 0.2089, 0.3351, 0.4911], ["O", 0.1452, 0.2602, 0.6642], ["O", 0.286, 0.6985, 0.8001], ["O", 0.5883, 0.6414, 0.4648], ["Zr", 0.8322, 0.7929, 0.8474], ["Zr", 0.506, 0.6781, 0.5203], ["O", 0.3139, 0.1617, 0.8065], ["Zr", 0.3803, 0.8276, 0.8397], ["O", 0.6292, 0.3911, 0.6031], ["O", 0.9438, 0.2442, 0.6376], ["O", 0.1008, 0.8579, 0.7907], ["O", 0.5514, 0.8042, 0.814], ["O", 0.385, 0.7967, 0.5493], ["Zr", 0.9562, 0.9563, 0.7613], ["Dy", 0.7139, 0.1971, 0.7389], ["O", 0.4638, 0.8879, 0.6381], ["O", 0.3614, 0.9215, 0.7899], ["O", 0.4616, 0.602, 0.5734], ["O", 0.5967, 0.6345, 0.9685], ["Zr", 0.0166, 0.406, 0.8553], ["O", 0.707, 0.7081, 0.8774], ["O", 0.3879, 0.4188, 0.8781], ["Zr", 0.4666, 0.4046, 0.7683], ["Zr", 0.0057, 0.3664, 0.6767], ["Zr", 0.2641, 0.2817, 0.7082], ["O", 0.0654, 0.5508, 0.4785], ["O", 0.2476, 0.0751, 0.6159], ["O", 0.6371, 0.8122, 0.7237]]}, "definitions": "The barrier for holes is the channel's valence edge less the insulator's, and that for electrons is the insulator's conduction edge less the channel's. By our own rule, the glass's valence edge passes over one filled level for every 20 anions, which in oxides usually puts it 0.2 to 0.7 eV under the highest, and with nitrogen can put it further. Its conduction edge passes over up to as many empty levels that are spread over fewer than ten atoms.", "run_times": ["r²SCAN and HSE06 on the channel's crystal in our DFT code (8 atoms): 279 s on 16 vCPUs (AMD EPYC).", "melt, quench and vibrations of the glass with PET-MAD, 6 runs (87 atoms): 857 to 2,019 s each on 4 vCPUs (AMD EPYC, Intel Xeon).", "r²SCAN relaxation of the glass in our DFT code, 6 runs (87 atoms): 115 to 360 s each on 16 vCPUs (AMD EPYC, Intel Xeon).", "levels of the glass in our DFT code, once with HSE06 and twice with dielectric-dependent PBE0, 6 runs (87 atoms): 137 to 393 s each on 16 vCPUs (AMD EPYC, Intel Xeon).", "melt and quench of the insulator on the channel with PET-MAD, 10 runs (245 atoms): 745 to 2,674 s each on 16 vCPUs (AMD EPYC, Intel Xeon).", "r²SCAN relaxation of the stack in our DFT code, 10 runs (245 atoms): 249 to 800 s each on 16 vCPUs (AMD EPYC, Intel Xeon)."]}